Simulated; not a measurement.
{"title": "InCl₃(g) → InCl₂* + Cl*, at the two atoms of one dimer (bare Ge and bare Ge) on otherwise H-covered Ge(001)-2×1", "sort": "dissociative adsorption", "process": "epitaxy on Ge from the vapour, or its doping, pretreatment or contamination", "equation": "InCl₃(g) → InCl₂* + Cl*", "surface": "H-covered Ge(001)-2×1: rows of dimers, eight to a cell. Each dangling bond bears H, except at the reacting site. The site is the two atoms of one dimer (Ge and Ge), which are bare. What it costs to uncover a site isn't counted. In the equation, * marks a group on the surface.", "molecules": ["indium trichloride"], "series": [{"series": "dissociative adsorption, as the reaction changes (crystal: Ge; face: (001)-2×1; cover of the other sites: H; at the two atoms of one dimer (bare Ge and bare Ge))", "what_changes": "the reaction", "here": "InCl₃(g) → InCl₂* + Cl*"}, {"series": "dissociative adsorption, as the crystal changes (reaction: InCl₃(g) → InCl₂* + Cl*; face: (001)-2×1; cover of the other sites: H; site: the two atoms of one dimer)", "what_changes": "the crystal", "here": "Ge, at the two atoms of one dimer (bare Ge and bare Ge)"}, {"series": "dissociative adsorption, as the face changes (reaction: InCl₃(g) → InCl₂* + Cl*; crystal: Ge; cover of the other sites: H)", "what_changes": "the face", "here": "(001)-2×1, at the two atoms of one dimer (bare Ge and bare Ge)"}], "method": {"slab": "The slab has 7 atomic layers, and was built at the bulk's r²SCAN+rVV10 lattice constants. Its lowest two layers are held, as is the underside's ending of H. The top's reconstruction and cover were chosen, and weren't tested against others. For this record DFT relaxed all but the 64 held atoms of the slab's 158 (Ge₁₁₂H₄₆), in a periodic cell of 16.00 by 16.00 Å at 90° (2.56 nm²) that is 27.5 Å high.", "dft": "Plane-wave PAW DFT in our DFT code, with a cutoff of 510 eV (around which the plane waves fade out), the single k-point (0.25, 0.25), Gaussian smearing of 0.02 eV and a dipole correction. Each gas is one molecule in a box, at the same cutoff. Structures were converged on r²SCAN+rVV10's own forces, to 0.03 eV/Å unless a doubt says otherwise, by our optimiser, in which a learned potential only chooses the next point. Each energy is then a single point with a search for lower electronic states, magnetic ones included. The values in HSE06-D3(BJ), rev-vdW-DF2 and RPBE are such single points on r²SCAN+rVV10's structures, and not those methods' own minima or saddles. RPBE has no dispersion term, so can put a state that dispersion binds, as it does a large adsorbed molecule, far too high.", "search": "Paths were searched with the potential PET-MAD (PET-MAD-S 1.6, learned from r²SCAN without spin), with D3(BJ) added. From 2 choices of reacting atoms it relaxed 112 poses with the bonds half made, tried to climb from 16 of them to saddles, and drove the bonds from 10 other starts, and found 9 paths, repeats included. 2 of the lowest paths were then tried in DFT. The record gives one that runs downhill from the gas if there is one, and otherwise the lowest, preferring those without side reactions. A lower path, or another reaction altogether, may exist. Any barrier between the gas and the path's start wasn't searched for in DFT.", "clusters": "A value “on a cluster” is the slab's in HSE06-D3(BJ), plus the named method's less HSE06-D3(BJ)'s on H12Cl3Ge9In, which is cut from each structure around the reacting atoms, with H on its 12 cut bonds. A gas is its own cluster. Those runs are our DFT code's, all-electron and scalar-relativistic, with the functionals in x2c-TZVPPall with added diffuse functions, and with no counterpoise correction. Whatever the cluster leaves out, such as most of a molecule's binding by dispersion, stays the hybrid's. As a test of the cut, the change from r²SCAN+rVV10 to HSE06-D3(BJ) in the reaction energy differs by 0.11 eV between cluster and slab, or 5% of that value.", "zero_point_terms": "They are harmonic, from the vibrations of 10 atoms at and around the reacting bonds, with all the others held. Each is for r²SCAN+rVV10's own states, and needn't suit a method whose value is between others.", "warnings": "The optimiser's points go through the program's interface for dynamics, which can warn of a trajectory's energy whenever the search jumps to an unrelated structure. A real change of electronic state at a given structure shows against its single point, and is then listed as a doubt."}, "known_errors": ["This sort of step missed our check against measurements. Against 3 measured activation energies of hydrides' and HCl's sticking on Si(001) and Ge(001), with zero-point terms added and the lowest of our mechanisms for each, r²SCAN+rVV10 was off by 0.33 eV on average (98% of their mean size), and too low in each. On the same structures the error was 0.26 eV (77%) in HSE06-D3(BJ), 0.21 eV (62%) in rev-vdW-DF2, 0.19 eV (57%) in RPBE. An apparent activation energy of sticking is only a rough measure of the saddle's energy from the gas.", "In 94 random steps of this kind, a second search with two to four times the tries found a path more than 0.1 eV lower, or one with no barrier, in 6, where barriers averaged 1.0 eV. Six slower ones hadn't ended, and neither search can find a mechanism that wasn't among its routes.", "On our structures, mostly of non-metals, VASP's single points repeated 133 of r²SCAN+rVV10's barriers to 0.008 eV on average (1% of their mean size), and 159 reaction energies to 0.012 eV (1%). A finer k-mesh moved such values by under 0.01 eV on average (under 1%), and by 0.17 eV at most.", "Energies are electronic ones, extrapolated to no smearing, with no zero-point, thermal or entropy terms and no spin–orbit coupling. They hold for this slab and coverage, and the slab's size wasn't varied for this case."], "doubts": ["Some of these results are doubtful; see the notes after them."], "reacting_bonds": {"site_and_mechanism": "InCl₂ goes to a surface Ge atom and Cl to the other", "bonds_to_form": ["In159–Ge11", "Cl160–Ge12"], "bonds_to_break": ["In159–Cl160"]}, "outcome": "No saddle was found. The path rose to a shallow minimum 0.14 eV above its start. So as far as it was followed, the step needs only the rise to the path's end.", "values": [{"quantity": "rise with no saddle", "definition": "The energy of the path's end less that of the path's start. r²SCAN+rVV10 found no saddle on the way. The other methods didn't test for one.", "eV": {"r²SCAN+rVV10": 0.14, "HSE06-D3(BJ)": 0.07, "rev-vdW-DF2": 0.09, "RPBE": 0.09, "ωB97M-V on a cluster": 0.11}, "agreement": "The slab's 3 methods with dispersion span 0.07 eV, or 50% of r²SCAN+rVV10's value.", "zero_point_term_to_add_eV": {"r²SCAN+rVV10": 0.0}}, {"quantity": "reaction energy", "definition": "The energy of the path's end less that of the reactants apart. It's negative where the step releases energy. The product is the minimum in which this path ends, and may not be the lowest.", "eV": {"r²SCAN+rVV10": -2.34, "HSE06-D3(BJ)": -2.55, "rev-vdW-DF2": -2.03, "RPBE": -1.37, "ωB97M-V on a cluster": -2.46}, "agreement": "The slab's 3 methods with dispersion agree on the sign, and span 0.52 eV, or 22% of r²SCAN+rVV10's value. RPBE, without dispersion, has the same sign as r²SCAN+rVV10.", "zero_point_term_to_add_eV": {"r²SCAN+rVV10": 0.03}}], "states": {"about": "All of these are r²SCAN+rVV10's, unless a key names another method. An atom's number is its place in the cell, and a bonded neighbour is any atom within about 1.3 times the sum of the covalent radii, which at a saddle can be a mere contact. Energies count from the surface before the step, with any arriving gas far away. Bader's charges are left out where their basins were doubtful, and on a slab with covalent bonds between like atoms, where their signs can mislead. Löwdin's are on another scale, and are too positive by the electrons that their orbitals miss, as their mean shows. A slab's gap and edges are those of the whole thin slab at its k-points, surface states and underside included, so they aren't the material's own. Those points omit Γ, so they can overstate even the slab's gap, and serve only to compare states. Where a molecule has no bound empty level, its LUMO is a state of its box. The dipole is the whole cell's, and is positive where its positive end is on top.", "in_order": [{"state": "the surface before the step", "is": "a minimum", "bonded_neighbours_Å": {"Ge11": "Ge23 2.43, Ge27 2.44, Ge12 2.50", "Ge12": "Ge11 2.50, Ge28 2.52, Ge24 2.52"}, "loewdin_charges_e": {"Ge11": 0.21, "Ge12": -0.1, "mean of all atoms": 0.03}, "gap_eV": {"r²SCAN+rVV10": 1.12, "HSE06-D3(BJ)": 1.5}, "band_edges_from_the_vacuum_eV": {"r²SCAN+rVV10": {"highest_filled": -5.08, "lowest_empty": -3.97}, "HSE06-D3(BJ)": {"highest_filled": -5.24, "lowest_empty": -3.74}}, "dipole_e_Å": 0.15}, {"state": "the arriving gas", "is": "a molecule of InCl₃", "lengths_Å": {"In159–Cl160": 2.3}, "bonded_neighbours_Å": {"In159": "Cl162 2.30, Cl161 2.30, Cl160 2.30", "Cl160": "In159 2.30"}, "loewdin_charges_e": {"In159": 1.04, "Cl160": -0.29, "mean of all atoms": 0.04}, "homo_lumo_gap_eV": {"r²SCAN+rVV10": 4.79, "HSE06-D3(BJ)": 5.73}}, {"state": "the path's start", "is": "a minimum", "energy_eV": -2.48, "lengths_Å": {"In159–Ge11": 2.6, "Cl160–Ge12": 2.29, "In159–Cl160": 2.79}, "bonded_neighbours_Å": {"Ge11": "Ge23 2.45, Ge27 2.45, Ge12 2.50, In159 2.60", "Ge12": "Cl160 2.29, Ge28 2.44, Ge24 2.44, Ge11 2.50", "In159": "Cl162 2.35, Cl161 2.35, Cl160 2.79, Ge11 2.60", "Cl160": "Ge12 2.29, In159 2.79"}, "loewdin_charges_e": {"Ge11": -0.12, "Ge12": 0.28, "In159": 0.73, "Cl160": -0.2, "mean of all atoms": 0.03}, "gap_eV": {"r²SCAN+rVV10": 1.78, "HSE06-D3(BJ)": 2.17}, "dipole_e_Å": -0.72}, {"state": "the path's end", "is": "a minimum", "energy_eV": -2.34, "lengths_Å": {"In159–Ge11": 2.57, "Cl160–Ge12": 2.19, "In159–Cl160": 4.27}, "bonded_neighbours_Å": {"Ge11": "Ge27 2.45, Ge23 2.45, Ge12 2.51, In159 2.57", "Ge12": "Cl160 2.19, Ge24 2.45, Ge28 2.46, Ge11 2.51", "In159": "Cl161 2.33, Cl162 2.37, Ge11 2.57", "Cl160": "Ge12 2.19"}, "loewdin_charges_e": {"Ge11": -0.12, "Ge12": 0.32, "In159": 0.75, "Cl160": -0.27, "mean of all atoms": 0.03}, "gap_eV": {"r²SCAN+rVV10": 1.77, "HSE06-D3(BJ)": 2.16}, "dipole_e_Å": -0.52}]}, "structures": {"about": "Positions in Å of the reacting groups and the atoms that hold them, with the vacuum along +z. The slab is periodic in its plane, so two bonded atoms may be printed a cell apart. The minima and saddles are r²SCAN+rVV10's.", "the path's start": "Ge11 8.67 8.00 15.30; Ge12 11.17 8.00 15.15; Ge23 8.10 5.97 14.07; Ge24 11.91 5.94 14.06; Ge27 8.10 10.03 14.07; Ge28 11.91 10.06 14.06; In159 8.89 8.00 17.89; Cl160 11.63 8.01 17.39; Cl161 8.73 6.02 19.15; Cl162 8.70 9.96 19.16", "the path's end": "Ge11 8.73 8.00 15.26; Ge12 11.24 8.00 15.26; Ge23 8.10 5.97 14.04; Ge24 11.90 5.96 14.07; Ge27 8.11 10.03 14.04; Ge28 11.90 10.04 14.06; In159 7.63 8.10 17.58; Cl160 11.89 8.01 17.35; Cl161 7.57 6.66 19.41; Cl162 6.06 9.86 17.84"}, "notes_on_the_results": {"doubts": ["The path's start is a minimum at -2.48 eV in r²SCAN+rVV10, in which In159–Cl160 parted already. No saddle was located for that, and the path covers only the way on from there."]}, "run_times": ["relaxations with the learned potential PET-MAD and D3(BJ) (158 atoms): 27 s on 8 vCPUs (Intel Xeon).", "search for the step's paths with the learned potential PET-MAD and D3(BJ) (162 atoms): 3,628 s on 16 vCPUs (AMD EPYC).", "r²SCAN+rVV10 relaxation in our DFT code, with the learned potential PET-MAD choosing the steps, 3 runs (158 to 162 atoms): 108 to 724 s each on 16 vCPUs (AMD EPYC, Intel Xeon).", "r²SCAN+rVV10 single point in our DFT code, with a search for lower electronic states, 5 runs (158 to 162 atoms): 316 to 384 s each on 16 vCPUs (AMD EPYC, Intel Xeon).", "r²SCAN+rVV10 relaxation of a molecule in our DFT code, with the learned potential PET-MAD choosing the steps (4 atoms): 26 s on 8 vCPUs (AMD EPYC).", "r²SCAN+rVV10 single point of a molecule in our DFT code, with a search for lower electronic states (4 atoms): 24 s on 8 vCPUs (AMD EPYC).", "r²SCAN+rVV10 search for saddles and their ends in our DFT code, with the learned potential PET-MAD choosing the steps (162 atoms): 20,447 s on 16 vCPUs (Intel Xeon).", "rev-vdW-DF2 single point of a molecule in our DFT code, with a search for lower electronic states (4 atoms): 22 s on 8 vCPUs (AMD EPYC).", "RPBE single point of a molecule in our DFT code, with a search for lower electronic states (4 atoms): 12 s on 8 vCPUs (AMD EPYC).", "HSE06-D3(BJ) single point of a molecule in our DFT code, with a search for lower electronic states (4 atoms): 26 s on 8 vCPUs (AMD EPYC).", "rev-vdW-DF2 single point in our DFT code, with a search for lower electronic states (158 atoms): 143 s on 16 vCPUs (AMD EPYC).", "RPBE single point in our DFT code, with a search for lower electronic states (158 atoms): 138 s on 16 vCPUs (AMD EPYC).", "HSE06-D3(BJ) single point in our DFT code, with a search for lower electronic states (158 atoms): 40 s on one H200.", "rev-vdW-DF2 single points on 2 structures in our DFT code, with a search for lower electronic states (162 atoms): 685 s on 16 vCPUs (Intel Xeon).", "RPBE single points on 2 structures in our DFT code, with a search for lower electronic states (162 atoms): 1,111 s on 16 vCPUs (Intel Xeon).", "HSE06-D3(BJ) single points on 2 structures in our DFT code, with a search for lower electronic states (162 atoms): 89 s on one H100.", "r²SCAN+rVV10 force constants by finite differences in our DFT code, 3 runs (158 to 162 atoms): 803 to 5,145 s each on 16 vCPUs (AMD EPYC, Intel Xeon).", "r²SCAN+rVV10 force constants by finite differences in our DFT code (4 atoms): 139 s on 8 vCPUs (Intel Xeon).", "single points of a molecule or a capped cluster in HSE06-D3(BJ), ωB97M-V, r²SCAN+rVV10, in a triple-zeta basis, in our DFT code, 2 runs (4 to 21 atoms): 8 to 26 s each on 8 vCPUs (AMD EPYC).", "single points of a molecule or a capped cluster in HSE06-D3(BJ), ωB97M-V, r²SCAN+rVV10, in a triple-zeta basis, in our DFT code, 2 runs (25 atoms): 43 to 45 s each on 16 vCPUs (AMD EPYC 9755)."]}